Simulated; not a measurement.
{"formula": "CaZnSn", "space_group": "P6_3/mmc", "property": "Seebeck coefficient against doping and temperature", "of": {"carriers": "holes"}, "method": {"name": "Boltzmann equation at a constant relaxation time, on r²SCAN's bands with spin–orbit coupling", "program": "The DFT code and BoltzTraP2 26.3.1", "known_error": "In our tests on six undoped semimetals at 300 K, it had the wrong sign in four, and missed the measured coefficients by 9 to 177 μV/K. In later tests with the DFT code on ScAs and WSi₂, whose bands overlap by over 1 eV, it had the right signs, and missed their small coefficients by up to 7 μV/K. Our only test on a doped crystal whose bands overlap by over 0.1 eV in r²SCAN was Cu₃SbSe₄, which is really a semiconductor, and there it missed measured coefficients by up to 340 μV/K. Our checks add no k-points between the lines that a note describes, so a value can occasionally be off by several times what they show, above all where many bands cross near an edge, as in a supercell."}, "notes": ["Each mass is that of one parabolic band with as many holes and the same conductivity or Seebeck coefficient. Those are of the holes alone, and count the undoped crystal's own among them.", "The values without an axis are for grains of all orientations side by side.", "While one sign of carrier conducts, the coefficient depends on how the relaxation time changes with energy, and not on its length. The second set of values has scattering in proportion to the density of states, which in doped crystals missed measurements by more, nearly always falling short, and sometimes had the wrong sign. Among undoped semimetals it had the measured sign in CoSi, NbP, NbAs, TaAs and ScAs, but on r²SCAN's bands not in Fe₂VAl.", "Doping only moves the Fermi level in the static crystal's bands, which is crude at 10²¹ per cm³. Phonon drag and polarons are left out, and whether the crystal can be so doped or so heated isn't calculated.", "The remaining notes are on the crystal's structure and ground state.", "A real form can lie above another if it is made at high pressure or temperature. DFT can also misrank two forms, as r²SCAN puts rutile above anatase, and hcp Co above bcc."], "caution": "Some of these results are doubtful; see the notes after them.", "structure": {"cell": {"a": 4.538, "c": 8.436}, "sites": [["Ca", "2a", 0, 0, 0], ["Zn", "2c", "1/3", "2/3", 0.25], ["Sn", "2d", "1/3", "2/3", 0.75]], "relaxed_in": "r²SCAN", "starting_structure": "a calculated one from the Materials Project"}, "values": {"net_doping_per_cm3": [1e+18, 1e+19, 1e+20, 1e+21], "seebeck_coefficient_microvolt_per_K": {"300 K": [-31, -31, -24, 27], "600 K": [-52, -51, -38, 47], "900 K": [-57, -55, -42, 61]}, "seebeck_coefficient_with_scattering_by_density_of_states_microvolt_per_K": {"300 K": [30, 29, 28, -24], "600 K": [52, 52, 48, -36], "900 K": [45, 44, 38, -33]}, "seebeck_coefficient_by_axis_microvolt_per_K": {"a": {"300 K": [-30, -30, -25, 13], "600 K": [-45, -44, -35, 27], "900 K": [-48, -47, -37, 38]}, "c": {"300 K": [-43, -41, -20, 70], "600 K": [-106, -103, -71, 106], "900 K": [-110, -107, -75, 127]}}, "conductivity_over_relaxation_time_1e18_per_ohm_m_s": {"300 K": [47, 46, 42, 70], "600 K": [48, 48, 45, 70], "900 K": [53, 53, 51, 70]}, "conductivity_over_relaxation_time_by_axis_1e18_per_ohm_m_s": {"a": {"300 K": [64, 63, 57, 77], "600 K": [65, 64, 60, 78], "900 K": [69, 68, 66, 78]}, "c": {"300 K": [12, 12, 11, 54], "600 K": [16, 16, 14, 54], "900 K": [23, 22, 21, 55]}}, "undoped_seebeck_coefficient_microvolt_per_K": {"300 K": -31, "600 K": -52, "900 K": -57}, "undoped_seebeck_coefficient_with_scattering_by_density_of_states_microvolt_per_K": {"300 K": 30, "600 K": 52, "900 K": 45}, "undoped_seebeck_coefficient_by_axis_microvolt_per_K": {"a": {"300 K": -30, "600 K": -45, "900 K": -48}, "c": {"300 K": -44, "600 K": -106, "900 K": -110}}, "undoped_conductivity_over_relaxation_time_1e18_per_ohm_m_s": {"300 K": 47, "600 K": 48, "900 K": 53}, "undoped_conductivity_over_relaxation_time_by_axis_1e18_per_ohm_m_s": {"a": {"300 K": 64, "600 K": 65, "900 K": 69}, "c": {"300 K": 12, "600 K": 16, "900 K": 23}}, "undoped_carriers_of_each_sign_per_cm3": {"300 K": 1.8e+20, "600 K": 2.2e+20, "900 K": 2.8e+20}, "fermi_level_below_the_valence_band_top_eV": {"300 K": [0.56, 0.56, 0.59, 0.96], "600 K": [0.59, 0.59, 0.62, 0.95], "900 K": [0.63, 0.63, 0.65, 0.92]}, "conductivity_mass_in_electron_masses": {"300 K": [0.21, 0.21, 0.22, 0.41], "600 K": [0.22, 0.23, 0.23, 0.4], "900 K": [0.25, 0.25, 0.26, 0.41]}, "seebeck_mass_in_electron_masses": {"300 K": [0.26, 0.27, 0.27, 0.91], "600 K": [0.27, 0.27, 0.28, 0.8], "900 K": [0.31, 0.31, 0.32, 0.77]}, "highest_power_factor_over_relaxation_time_1e10_W_per_m_K2_s": {"300 K": 5.2, "600 K": 16, "900 K": 26}, "doping_at_that_power_factor_per_cm3": {"300 K": 1e+21, "600 K": 1e+21, "900 K": 1e+21}, "seebeck_coefficient_at_that_power_factor_microvolt_per_K": {"300 K": 27, "600 K": 47, "900 K": 61}, "overlap_of_these_bands_eV": 0.67}, "ground_state": {"method": "r²SCAN", "program": "dft", "energy_above_hull_meV_per_atom": 24, "magnetic_order": "none"}, "notes_on_the_results": {"notes": ["The undoped crystal's own electrons and holes change the coefficient by 10 μV/K or more up to 10²⁰ per cm³ at 300 K, up to 10²⁰ at 600 K and up to 10²⁰ at 900 K, and the second set's often at heavier doping and lower temperature too. Those values, of which some even have their sign reversed, hang on the overlap, and on giving electrons and holes the same relaxation time. r²SCAN can close a real gap. HSE06 gives these bands no gap.", "The bands have an overlap of 0.67 eV, against an overlap of 0.51 eV without spin–orbit coupling. A narrow gap or an overlap can change much with the method, and these results with it.", "Within 0.3 eV of their top, the valence bands have maxima at Γ (one valley) and at Γ (one valley, 0.29 eV lower).", "The sums count the calculated bands' states within 1.2 eV of the band edges, with BoltzTraP2's limit on the Fermi function's argument (fd._FD_XMAX) set to 60. For the second set, our script finds the mean squared velocity at each energy in bins of 0.005 meV, on up to eight randomly shifted k-meshes.", "BoltzTraP2 interpolated the bands from 3,373 k-points that symmetry leaves distinct, and misses further points near the edges by about 2 meV. The crystal's lattice planes lie up to 8.4 Å apart, so each k-point near a band edge was put on a line of 20 across the zone, at right angles to those planes. As a check, the sums were repeated with lines of half as many, and with a Fourier series that is smoother from one line to the next, and on a coarser mesh of the interpolated bands, each time with other random shifts. That changes the given tables of Seebeck coefficients and conductivities by 4% or less, with a coefficient's size taken as at least 86 μV/K and at most 500.", "If the real crystal has a gap, even HSE06 may leave it too narrow or closed, since the structure was relaxed without one, which can move the bonds that set it.", "The undoped values hang on the overlap, and the coefficient above all on the assumption that electrons and holes have the same relaxation time. At 300, 600 and 900 K the two sets disagree even in its sign, so the bands alone don't settle it.", "The highest power factor is sought among the dopings of 10¹⁷ to 10²¹ per cm³ that give the coefficient the carriers' own sign, and leave the Fermi level within 0.5 eV of the overlap. At 300, 600 and 900 K it is still rising at one of those limits. At 300, 600 and 900 K its coefficient is under 100 μV/K in size, so the carriers' own conduction of heat would leave a poor thermoelectric.", "The remaining notes are on the crystal's structure and ground state.", "The crystal lies 24 meV per atom above another structure of this formula, a measured one (COD 1527393) in space group P6_3mc."]}, "run_times": {"this_property": ["r²SCAN+SOC single point with band energies, 4 runs (6 atoms, 405 k-points): from 10 s (bands at 30 k-points) to 32 s (bands at 244 k-points) on 16 vCPUs (AMD EPYC), summing to 87 s.", "r²SCAN+SOC single point with band energies, 11 runs (6 atoms, 405 k-points): from 2.0 min (bands at 248 k-points) to 4.3 min (bands at 247 k-points) on 4 vCPUs (Intel Xeon), summing to 35 min.", "BoltzTraP2, band interpolation and Boltzmann transport, 3 runs (6 atoms, 9 bands): from 3.3 min (2,808 irreducible k-points) to 4.9 min (3,373 irreducible k-points) on 16 vCPUs (AMD EPYC), summing to 12 min.", "BoltzTraP2, band interpolation and Boltzmann transport (6 atoms, 9 bands, 3,373 irreducible k-points): 2.1 min on 4 vCPUs (AMD EPYC).", "BoltzTraP2, band interpolation and search for valleys (6 atoms, 9 bands, 657 irreducible k-points): 30 s on 4 vCPUs (AMD EPYC).", "Together these used 6.1 vCPU-hours."]}}